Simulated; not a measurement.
{"formula": "ZnGa2Se2S2", "space_group": "C2", "property": "electric field gradients and quadrupole couplings", "method": {"name": "r²SCAN", "program": "dft", "known_error": "In our tests on 74 crystals, 83 quadrupole couplings of various elements lay typically 10% from the measured ones, and within 25% four times in five, though small ones can be far off."}, "notes": ["The gradients are for atoms at rest. Vzz is the tensor's principal value of largest size. A coupling is the size of eQVzz/h, for the isotope's tabulated quadrupole moment Q (Stone, IAEA, INDC(NDS)-0833, 2021). A site's number counts its element's sites in the structure's order.", "The remaining notes are on the crystal's structure and ground state.", "The gap in r²SCAN is typically 20 to 30% too narrow, by our tests."], "caution": "Some of these results are doubtful; see the notes after them.", "values": {"sites": {"Zn": {"Vzz_1e21_V_per_m2": -1.18, "asymmetry": 0.42, "isotope": "67Zn", "quadrupole_coupling_size_MHz": 3.49, "highest_NQR_line_MHz": 1.01}, "Ga1": {"Vzz_1e21_V_per_m2": -0.62, "asymmetry": 0.84, "Vzz_axis": "at 50° to its shortest bond (to S)", "isotope": "69Ga", "quadrupole_coupling_size_MHz": 2.55, "highest_NQR_line_MHz": 1.42}, "Ga2": {"Vzz_1e21_V_per_m2": 0.2, "asymmetry": 0.61, "Vzz_axis": "at 33° to its shortest bond (to S)", "isotope": "69Ga", "quadrupole_coupling_size_MHz": 0.828, "highest_NQR_line_MHz": 0.439}, "Se": {"Vzz_1e21_V_per_m2": -19.7, "asymmetry": 0.56}, "S": {"Vzz_1e21_V_per_m2": -10.4, "asymmetry": 0.46, "isotope": "33S", "quadrupole_coupling_size_MHz": 17.4, "highest_NQR_line_MHz": 9.01}}}, "structure": {"cell": {"a": 7.623, "b": 10.638, "c": 5.431, "beta": 134.11}, "sites": [["Zn", "2a", 0, 0, 0], ["Ga", "2a", 0, 0.4975, 0], ["Ga", "2b", 0, 0.7401, 0.5], ["Se", "4c", 0.2324, 0.3619, 0.4951], ["S", "4c", 0.2434, 0.6241, -0.0026]], "relaxed_in": "r²SCAN", "starting_structure": "a calculated one from the Open Quantum Materials Database"}, "ground_state": {"method": "r²SCAN", "program": "dft", "energy_above_hull_meV_per_atom": 6, "magnetic_order": "none"}, "notes_on_the_results": {"notes": ["By Löwdin's projections, Ga1's p orbital along the axis of Vzz holds 0.57 electrons, and the two across it 0.56 each on average; Ga2's p orbital along the axis of Vzz holds 0.55 electrons, and the two across it 0.58 each on average. These counts move charge from anions to cations, so they compare only between sites with like neighbours, and to about 0.03 electron. In our tests an imbalance of under 0.2 electron followed the gradient poorly.", "Where the asymmetry is near 1, Vzz's sign and axis say little."]}, "run_times": {"this_property": ["r²SCAN single point with electric field gradients (7 atoms, 245 k-points): 23 s on 4 vCPUs (AMD EPYC).", "r²SCAN single point (7 atoms, 245 k-points): 29 s on 4 vCPUs (AMD EPYC).", "Together these used 3.5 vCPU-minutes."]}}